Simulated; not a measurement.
{"formula": "Gd1.75Y0.25WO6", "space_group": "P2_12_12_1", "property": "random alloy", "of": {"alloy": "(Gd1-xYx)2WO6", "x": 0.125}, "method": {"name": "r²SCAN on a special quasirandom cell of 72 atoms, at 0 K and without the entropy of mixing; the gap is HSE06's without spin–orbit coupling, from that cell's highest filled level to its lowest empty one", "program": "The DFT code, and icet 4.0 for the arrangement", "known_error": "In our tests on 35 oxides of early transition metals to which it gave over 4 eV, HSE06's gap was always wider than the measured one, mostly an edge of absorption, by 1.0 eV on average."}, "notes": ["The gap is that of one small arrangement, whose outermost levels may lie on a few atoms, so it can differ in a larger cell.", "In our tests two codes' mixing energies differed by up to 1.3 meV per atom, which here would be 0.05 eV in the interaction parameter.", "r²SCAN can choose the wrong magnetic order for an end member, or give one to a crystal that really has none.", "The cell holds only 2 Y atoms, so it is a rough stand-in for a random alloy.", "The distances are means over each shared site's 7 nearest atoms.", "Y could take 2 kinds of site, and which it prefers wasn't sought.", "The formation energy is relative to ferromagnetic hcp Gd, hcp Y (ferromagnetic in r²SCAN, unlike the real metal; the moments lower that metal by about 40 meV per Y atom), bcc W and O₂ molecules."], "structure": {"cell": {"a": 5.278, "b": 9.137, "c": 10.001}, "sites": [[{"Gd": 0.875, "Y": 0.125}, "4a", 0.0217, 0.1036, 0.465], [{"Gd": 0.875, "Y": 0.125}, "4a", 0.0345, 0.2194, 0.8713], ["W", "4a", 0.0405, 0.4953, 0.348], ["O", "4a", 0.0775, 0.8461, 0.029], ["O", "4a", 0.1732, 0.9518, 0.293], ["O", "4a", 0.1865, 0.6365, 0.82], ["O", "4a", 0.1902, 0.6383, 0.2377], ["O", "4a", 0.2265, 0.1121, 0.067], ["O", "4a", 0.2494, 0.5898, 0.4922]], "relaxed_in": "r²SCAN", "starting_structure": "one between the relaxed Gd2WO6 and Y2WO6, both begun in the structure of Gd2WO6, which is a calculated one from the Materials Project"}, "values": {"band_gap_eV": 4.95, "mixing_energy_meV_per_atom": 0.4, "interaction_parameter_eV_per_shared_site": 0.018, "formation_energy_eV_per_atom": -3.247, "net_spin_moment_μB_per_atom": 0.0, "mean_sizes_of_spin_moments_in_atomic_spheres_μB": {"Gd": 6.86}, "density_g_per_cm3": 7.95, "volume_Å3_per_atom": 13.4, "volume_above_vegards_law_percent": 0.0, "mean_nearest_neighbour_distances_Å": {"Gd–O": 2.37, "Y–O": 2.34}}, "ground_state": {"method": "r²SCAN", "program": "dft", "energy_above_hull_meV_per_atom": 9}, "notes_on_the_results": {"notes": ["Among measured and predicted phases the hull is of Gd2WO6 (P2/c) and Y2WO6 (P2/c), and lies 9 meV per atom below the end members in this structure, from which the mixing energy is taken.", "The cell's spins were started in the antiferromagnetic order that was found for Gd2WO6. No other start was tried, so a lower state may exist, and a real alloy's spins may be disordered. The mixing energy is taken from each end member's own lowest state, which for Y2WO6 has no moments.", "The structure is the supercell's average, in Gd2WO6's symmetry, and the atoms lie up to 0.04 Å from its sites. A learned potential took the relaxation's first steps, and DFT finished it."]}, "run_times": {"this_property": ["The learned potential PET-OMat, first guess at the structure, which DFT may not use (36 atoms): 9 s on 4 vCPUs (AMD EPYC).", "r²SCAN single point, 51 runs (spin-polarised): from 15 s (36 atoms, 24 k-points) to 2.4 min (36 atoms, 90 k-points) on 16 vCPUs, summing to 25 min.", "r²SCAN relaxation (36 atoms, 24 k-points, spin-polarised, 7 steps): 44 s on 16 vCPUs (AMD EPYC).", "r²SCAN single point with band energies, 4 runs (36 atoms, spin-polarised): from 22 s (16 k-points, bands at 18 k-points) to 3.2 min (90 k-points, bands at 47 k-points) on 16 vCPUs, summing to 8.1 min.", "r²SCAN+SOC single point with band energies (36 atoms, 16 k-points, bands at 18 k-points): 13 min on 16 vCPUs (AMD EPYC).", "The learned potential PET-MAD, first guess at the structure, which DFT may not use (36 atoms): 14 s on 4 vCPUs (AMD EPYC).", "r²SCAN single point, 3 runs: from 16 s (36 atoms, 24 k-points, spin-polarised) to 4.5 min (72 atoms, 4×4×4 k-mesh, spin-polarised) on 16 vCPUs (AMD EPYC), summing to 5.2 min.", "r²SCAN relaxation, 2 runs (6 steps): 18 s (36 atoms, 24 k-points) and 3.4 min (72 atoms, 18 k-points, spin-polarised) on 16 vCPUs (AMD EPYC).", "r²SCAN single point with band energies, 4 runs: from 22 s (36 atoms, 24 k-points, bands at 24 k-points) to 5.8 min (72 atoms, 4×4×4 k-mesh, bands at 36 k-points, spin-polarised) on 16 vCPUs (AMD EPYC), summing to 12 min.", "The learned potential PET-OMat, relaxations of the shaken end members, with the choice of their supercell (72 atoms): 45 s on 4 vCPUs (AMD EPYC).", "icet and the learned potential PET-OMat, search for a special quasirandom structure, and its relaxation to start DFT from (72 atoms): 45 s on 4 vCPUs (AMD EPYC).", "HSE06 single point with band energies (72 atoms, 8 k-points, bands at 1 k-point, spin-polarised): 3.1 min on 32 vCPUs (AMD EPYC).", "Together these used 20 vCPU-hours.", "Of these, the runs added for a random alloy's supercell (methods run: a learned potential, r²SCAN, HSE06) used 16 vCPU-hours.", "A calculation may also rest on runs that weren't added for it.", "Its runs, timed or not, include those on its pure end members."]}}